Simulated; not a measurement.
{"material": "AlN with Ga on 8.33% of the cation sites, stress-free", "series": ["AlN with 4 X on cation sites, in a cell of 48 formula units, stress-free: the element X changes", "Wurtzites with 4 Ga on cation sites, in a cell of 48 formula units, stress-free: the host changes", "AlN with n Ga on cation sites, in a cell of 48 formula units, stress-free: the number n changes"], "method": "Plane-wave PAW DFT in our DFT code, with static nuclei, in a neutral periodic cell of 48 formula units, Al44Ga4N48. Structures were searched with the learned potential PET-MAD, which also proposed the steps, and relaxed on r²SCAN+rVV10's forces at the k-point (¼, ¼, ¼). Values in r²SCAN, PBEsol and LDA are each relaxed again in that functional, on its own lattice, and HSE06's are single points on the r²SCAN+rVV10 structures. Energies, gaps and charges are taken on four k-points that include Γ, after a search for lower electronic states, which also tries spin in the main method, and in the others if the gap is narrow. A gap is between the last filled and the first empty level there, a defect's included. The smooth cutoff is centred at 570 eV, or 510 eV in HSE06. The cell's size and c/a are free, and it keeps its hexagonal or cubic shape. The cations are in one fixed quasi-random arrangement. Coordinations are Hoppe's effective ones, with their weighted bond lengths. The layered structure is the wurtzite's own cell, relaxed with each column's mean buckling held at zero, so it needn't be a minimum. Rock salt and zinc blende have a quasi-random arrangement of their own. Two cells' levels are lined up by the mean electrostatic potential at their N atoms. There is no vibrational, surface or interface energy.", "known_errors": ["The checks against measurements give mean differences, for r²SCAN+rVV10 unless another method is named. Our marks were set beforehand. A value's is in brackets, and changes between compositions or stresses have to be within 50% of their size, with 80% going the right way.", "The lattice constant a, against AlScN and GaScN films: 0.8% off on 13 values (mark 1%); the changes are 31% off; 9 of 9 go the right way. This met our marks.", "The ratio c/a, against AlScN, AlBN, GaScN and ZnMgO films: 0.9% off on 20 values (mark 1.5%); the changes are 33% off; 12 of 12 go the right way. This met our marks.", "The HSE06 gap, against AlScN, AlBN, AlYN and ZnMgO films: 12% off on 13 values (mark 10%); the changes are 39% off; 7 of 8 go the right way. This missed our marks.", "The dopant's share past which rock salt is lower than wurtzite, against where it first appears in films: 33% off on 4 values (mark 25%). This missed our marks. It's 49% against 35 to 40% in AlScN, 37% against 58% in ZnMgO, and 19% against 30% in AlCrN.", "Other dopants weren't checked, nor the effects of vacancies or strain.", "VASP's r²SCAN+rVV10 differs by 1% on 7 energies (of 339 meV per formula unit on average).", "In undoped crystals, on 33 energies (of 350 meV per formula unit on average), the differences from the RPA are 3% for r²SCAN+rVV10, 5% for r²SCAN, 9% for PBEsol, 6% for LDA and 4% for HSE06.", "A doped cell's stress-free phases are searched twice, the second time harder. So a lower form may remain.", "Another quasi-random arrangement of the dopants changed 36 energies between phases by 5% on average, and 27 meV per formula unit at most."], "energy_over_the_wurtzite_phase_meV_per_formula_unit": {"layered hexagonal (held flat)": {"r²SCAN+rVV10": 254.2, "r²SCAN": 264.3, "PBEsol": 221.5, "LDA": 220.7, "HSE06": 252.8, "methods_agree_on_the_sign": "yes"}, "rock salt": {"r²SCAN+rVV10": 365.3, "r²SCAN": 407.9, "PBEsol": 276.6, "LDA": 265.4, "HSE06": 360.0, "methods_agree_on_the_sign": "yes"}, "zinc blende": {"r²SCAN+rVV10": 42.8, "r²SCAN": 43.2, "PBEsol": 39.6, "LDA": 39.9, "HSE06": 47.3, "methods_agree_on_the_sign": "yes"}}, "lowest_of_these": {"r²SCAN+rVV10": "wurtzite", "r²SCAN": "wurtzite", "PBEsol": "wurtzite", "LDA": "wurtzite", "HSE06": "wurtzite"}, "changes": {"from": "AlN, stress-free", "the layered hexagonal (held flat) phase's energy over the wurtzite phase's, in meV per formula unit": {"r²SCAN+rVV10": 36.8, "r²SCAN": 36.9, "PBEsol": 36.8, "LDA": 39.5, "HSE06": 36.9, "methods_agree_on_the_sign": "yes"}, "the rock salt phase's energy over the wurtzite phase's, in meV per formula unit": {"r²SCAN+rVV10": 64.4, "r²SCAN": 65.7, "PBEsol": 67.9, "LDA": 71.4, "HSE06": 69.6, "methods_agree_on_the_sign": "yes"}, "the zinc blende phase's energy over the wurtzite phase's, in meV per formula unit": {"r²SCAN+rVV10": -5.1, "r²SCAN": -5.1, "PBEsol": -4.9, "LDA": -5.2, "HSE06": -5.0, "methods_agree_on_the_sign": "yes"}, "the wurtzite phase's gap, in eV": {"r²SCAN+rVV10": -0.27, "r²SCAN": -0.27, "PBEsol": -0.23, "LDA": -0.24, "HSE06": -0.25, "methods_agree_on_the_sign": "yes"}, "the wurtzite phase's last filled and first empty levels, in eV": {"HSE06": [0.11, -0.13]}}, "phases": {"wurtzite": {"search": "PET-MAD relaxed 51 starts, of which 51 kept this phase, and r²SCAN+rVV10 refined 2.", "r²SCAN+rVV10": {"a_A": 3.109, "c_A": 4.993, "c_over_a": 1.606, "mean_u": 0.381, "least_and_most_buckling_of_a_column_A": [0.57, 0.61], "volume_per_cation_site_A3": 20.9, "by_element": {"Al": {"coordination": 4.0, "bond_A": 1.889, "bader_charge_e": 2.5}, "Ga": {"coordination": 4.0, "bond_A": 1.941, "bader_charge_e": 1.66}, "N": {"coordination": 4.0, "bond_A": 1.893, "bader_charge_e": -2.43}}}, "r²SCAN": {"a_A": 3.113, "c_A": 4.999}, "PBEsol": {"a_A": 3.118, "c_A": 5.004}, "LDA": {"a_A": 3.093, "c_A": 4.965}, "gap_eV": {"r²SCAN+rVV10": 4.62, "r²SCAN": 4.63, "PBEsol": 3.88, "LDA": 4.18, "HSE06": 5.38}}, "layered hexagonal (held flat)": {"r²SCAN+rVV10": {"a_A": 3.291, "c_A": 4.176, "c_over_a": 1.269, "mean_u": 0.5, "least_and_most_buckling_of_a_column_A": [0.0, 0.0], "volume_per_cation_site_A3": 19.59, "by_element": {"Al": {"coordination": 4.6, "bond_A": 1.945, "bader_charge_e": 2.53}, "Ga": {"coordination": 4.6, "bond_A": 1.986, "bader_charge_e": 1.74}, "N": {"coordination": 4.6, "bond_A": 1.948, "bader_charge_e": -2.46}}}, "r²SCAN": {"a_A": 3.294, "c_A": 4.184}, "PBEsol": {"a_A": 3.302, "c_A": 4.186}, "LDA": {"a_A": 3.277, "c_A": 4.145}, "gap_eV": {"r²SCAN+rVV10": 3.78, "r²SCAN": 3.8, "PBEsol": 3.12, "LDA": 3.39, "HSE06": 4.55}, "last_filled_and_first_empty_levels'_shifts_from_the_wurtzite_phase_eV": {"HSE06": [1.14, 0.3]}}, "rock salt": {"search": "PET-MAD relaxed 51 starts, of which 51 kept this phase, and r²SCAN+rVV10 refined 2.", "r²SCAN+rVV10": {"a_A": 4.05, "volume_per_cation_site_A3": 16.61, "by_element": {"Al": {"coordination": 6.0, "bond_A": 2.022, "bader_charge_e": 2.54}, "Ga": {"coordination": 6.0, "bond_A": 2.061, "bader_charge_e": 1.8}, "N": {"coordination": 6.0, "bond_A": 2.025, "bader_charge_e": -2.48}}}, "r²SCAN": {"a_A": 4.055}, "PBEsol": {"a_A": 4.062}, "LDA": {"a_A": 4.027}, "gap_eV": {"r²SCAN+rVV10": 4.6, "r²SCAN": 4.58, "PBEsol": 3.73, "LDA": 3.85, "HSE06": 5.31}, "last_filled_and_first_empty_levels'_shifts_from_the_wurtzite_phase_eV": {"HSE06": [0.8, 0.73]}}, "zinc blende": {"search": "PET-MAD relaxed 51 starts, of which 51 kept this phase, and r²SCAN+rVV10 refined 2.", "r²SCAN+rVV10": {"a_A": 4.375, "volume_per_cation_site_A3": 20.94, "by_element": {"Al": {"coordination": 4.0, "bond_A": 1.89, "bader_charge_e": 2.49}, "Ga": {"coordination": 4.0, "bond_A": 1.944, "bader_charge_e": 1.63}, "N": {"coordination": 4.0, "bond_A": 1.894, "bader_charge_e": -2.42}}}, "r²SCAN": {"a_A": 4.381}, "PBEsol": {"a_A": 4.387}, "LDA": {"a_A": 4.352}, "gap_eV": {"r²SCAN+rVV10": 3.87, "r²SCAN": 3.91, "PBEsol": 3.18, "LDA": 3.23, "HSE06": 4.52}, "last_filled_and_first_empty_levels'_shifts_from_the_wurtzite_phase_eV": {"HSE06": [-0.14, -1.01]}}}, "r²SCAN+rVV10_structure_of_the_wurtzite_phase": {"cell_A": [[9.328, 0.0, 0.0], [0.0, 10.771, 0.0], [0.0, 0.0, 9.986]], "fractional_positions": {"Al": "0.9997 0.0003 0.9999; 0.1664 0.2500 0.9999; 0.0002 0.1666 0.2498; 0.1659 0.4165 0.2489; 0.9992 0.0001 0.4998; 0.1657 0.2501 0.5000; 0.0000 0.1666 0.7497; 0.1652 0.4164 0.7512; 0.9996 0.5001 0.9998; 0.1662 0.7499 0.0000; 0.0006 0.6665 0.2499; 0.1661 0.9165 0.2487; 0.9990 0.4999 0.5000; 0.1657 0.7501 0.4999; 0.0002 0.6665 0.7498; 0.1656 0.9164 0.7510; 0.3332 0.0000 0.9998; 0.5002 0.2491 0.0012; 0.3328 0.1669 0.2489; 0.5000 0.4158 0.2490; 0.5009 0.2494 0.4990; 0.3327 0.1667 0.7511; 0.3326 0.5004 0.0011; 0.5000 0.7501 0.9990; 0.3326 0.6674 0.2491; 0.5000 0.9173 0.2489; 0.5003 0.7504 0.5013; 0.3326 0.6682 0.7512; 0.5007 0.9167 0.7511; 0.6671 0.0000 0.9998; 0.8334 0.2499 0.9998; 0.6670 0.1663 0.2498; 0.8341 0.4158 0.2499; 0.6678 0.9999 0.4999; 0.8334 0.2498 0.4997; 0.6672 0.1658 0.7499; 0.8342 0.4162 0.7500; 0.6677 0.5000 0.0001; 0.8339 0.7503 0.9988; 0.8339 0.9174 0.2498; 0.6680 0.4995 0.5002; 0.8341 0.7504 0.5009; 0.6672 0.6673 0.7499; 0.8337 0.9169 0.7499", "Ga": "0.3331 0.0000 0.5005; 0.5004 0.4161 0.7518; 0.3330 0.5002 0.4996; 0.6668 0.6670 0.2507", "N": "0.0000 0.0006 0.1899; 0.1662 0.2500 0.1898; 0.9998 0.1663 0.4404; 0.1621 0.4150 0.4384; 0.0001 0.0002 0.6903; 0.1667 0.2501 0.6906; 0.0000 0.1667 0.9400; 0.1663 0.4166 0.9413; 0.9995 0.5002 0.1899; 0.1661 0.7499 0.1898; 0.9996 0.6662 0.4405; 0.1622 0.9151 0.4385; 0.0000 0.4999 0.6903; 0.1663 0.7505 0.6903; 0.0001 0.6664 0.9398; 0.1662 0.9166 0.9412; 0.3329 0.0002 0.1904; 0.5001 0.2489 0.1908; 0.3329 0.1707 0.4385; 0.5043 0.4150 0.4390; 0.3329 0.9996 0.6960; 0.5000 0.2457 0.6888; 0.3333 0.1670 0.9411; 0.5000 0.4164 0.9467; 0.3331 0.5002 0.1915; 0.4964 0.7520 0.1881; 0.3334 0.6713 0.4387; 0.5042 0.9151 0.4387; 0.3293 0.5021 0.6943; 0.4997 0.7502 0.6915; 0.3330 0.6668 0.9410; 0.5004 0.9170 0.9409; 0.6671 0.0000 0.1900; 0.8336 0.2495 0.1903; 0.6673 0.1660 0.4401; 0.8335 0.4162 0.4401; 0.6670 0.9995 0.6903; 0.8333 0.2498 0.6903; 0.6667 0.1666 0.9403; 0.8336 0.4163 0.9401; 0.6674 0.4962 0.1893; 0.8375 0.7522 0.1886; 0.6670 0.6666 0.4460; 0.8335 0.9164 0.4403; 0.6707 0.5016 0.6897; 0.8341 0.7505 0.6911; 0.6669 0.6666 0.9404; 0.8335 0.9170 0.9399"}}, "run_times": ["one phase's search with PET-MAD, and its r²SCAN+rVV10 relaxations in our DFT code, 3 runs (96 atoms): 125 to 143 s each on 4 vCPUs (AMD EPYC).", "one phase's search with PET-MAD, and its r²SCAN+rVV10 relaxations in our DFT code, 3 runs (96 atoms): 95 to 142 s each on 8 vCPUs (AMD EPYC).", "one route's r²SCAN+rVV10 relaxations and elastic bands in our DFT code, with starts and steps from PET-MAD (96 atoms): 668 s on 4 vCPUs (AMD EPYC).", "r²SCAN+rVV10 single points in our DFT code, with a search for lower electronic states and Bader charges (96 atoms): 161 s on 16 vCPUs (AMD EPYC).", "the phases, bands and saddle relaxed again in r²SCAN, in our DFT code, with steps from PET-MAD (96 atoms): 271 s on 8 vCPUs (AMD EPYC).", "r²SCAN single points in our DFT code, with a search for lower electronic states (96 atoms): 39 s on 16 vCPUs (AMD EPYC).", "the phases, bands and saddle relaxed again in PBEsol, in our DFT code, with steps from PET-MAD (96 atoms): 331 s on 8 vCPUs (AMD EPYC).", "PBEsol single points in our DFT code, with a search for lower electronic states (96 atoms): 38 s on 16 vCPUs (AMD EPYC).", "the phases, bands and saddle relaxed again in LDA, in our DFT code, with steps from PET-MAD (96 atoms): 276 s on 8 vCPUs (AMD EPYC).", "LDA single points in our DFT code, with a search for lower electronic states (96 atoms): 31 s on 16 vCPUs (AMD EPYC).", "HSE06 single points in our DFT code, with a search for lower electronic states (96 atoms): 35 s on one H200."]}